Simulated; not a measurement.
{"step": "SiCH3* → CH3* + Si*", "face": "ScSi(010)", "about": "Part of a network of reactions for the thermal atomic layer deposition of ScSi on itself. The slab was cut from the crystal at rev-vdW-DF2's lattice (a = 3.975, b = 9.870, c = 3.658 Å), and is 7.6 Å thick, with its lowest 50% of atoms held and Sc and Si outermost. In rev-vdW-DF2 it had the lowest surface energy of 26 endings of 9 low-index faces that aren't polar, each in its smallest cell, at chemical potentials midway between those of the film's equilibria with its two neighbouring solids. In rev-vdW-DF2's tests of this slab with Cl, CO and an adatom, a finer k-mesh than the energies' moved an energy of adsorption by up to 0.01 eV (0.6%), a wider cell (where the site was the same) by 0.007 eV (0.3%), and more held layers by 0.02 eV (1.1%), where the percentages are of those energies' mean size. Its low work function can bring the program's warning of density in the vacuum, but 7.5 Å more vacuum moved the energies of HN(CH₃)₂, CH₃ and Br by at most 0.001 eV (0.1% of their binding).", "method": "Plane-wave PAW DFT in our DFT code. rev-vdW-DF2 made the structures and vibrations, from starts that learned potentials proposed, and r²SCAN+rVV10, optB88-vdW and RPBE are single points on those structures. optB88-vdW is close kin to rev-vdW-DF2, so their agreement shows little, and RPBE has no dispersion, so it binds large fragments too weakly. A star marks what is adsorbed. Each fragment is alone in its cell on a clean face, where a film that grows is crowded and rough. Energies are electronic, with no zero-point energy unless they say so. The slab is Sc32Si32, with its lowest 32 atoms held, in a cell of 1.16 nm² by 25 Å, with a dipole correction. Its k-mesh is 2×2 shifted for structures and 3×3 for energies, which are extrapolated from a Gaussian smearing of 0.2 eV. Each energy had a search for lower electronic states. rev-vdW-DF2's also tested for a magnet, and the other methods have spin only where it found one. Wavenumbers are with the slab held still, so by the reduced mass the stretch of a bond to one of its atoms is too low, by up to about half where that atom is much the lighter. Reactants and products are each at their lowest found, and apart, from runs that aren't among those timed here. Atoms count as bonded within 1.22 times the sum of their covalent radii plus 0.1 Å, and hollows of different stacking aren't told apart.", "search": "The learned potential PET-MAD began 18 scans and 40 guesses with the bonds half made, and refined the lowest, which it also tried at 24 other places. Another learned potential climbed from 32 copies of the lowest tops. DFT tried 3 of the lowest paths, and a lower one may exist. Moves between sites and conformers are taken to be faster than the step. One calculator jumped between all these structures, which is the likely cause of any warning on its trajectory's energy.", "known_errors": ["Against 15 barriers of small molecules on Ru, Rh, Ir and NiAl, derived from measurements (three are those of functionals that match molecular beams, one of them RPBE), the mean absolute error was 0.41 eV (46% of the mean size) in rev-vdW-DF2, 0.50 (55%) in r²SCAN+rVV10, 0.35 (39%) in optB88-vdW and 0.16 (18%) in RPBE. On average rev-vdW-DF2 put the 7 from the gas 0.56 eV (77%) too low, the 5 splittings on the surface 0.29 eV (31%) too low and the 3 recombinations 0.28 eV (22%) too high. In rev-vdW-DF2, 29 differences between them of over 0.2 eV (0.87 on average) were 58% off, and 86% had the right sign. So rev-vdW-DF2 missed our pass mark (0.2 eV and 25%, with differences under 50% off and 85% right in sign). RPBE met it. Trends between faces are barely tested. No measured case had a halogen, a precursor or a large ligand, or was on Mo or a silicide.", "A random 162 steps were searched again on PET-MAD alone, about three times as hard and from another seed. In rev-vdW-DF2 its top was over 0.1 eV lower (about 14% of a typical barrier) in 24, and that much higher in 11. Only 10 of the lower ones were converged saddles that lead to the products, and those were at most 0.5 eV lower.", "As a test of the program alone, VASP made r²SCAN+rVV10 single points on the same structures for 1099 steps of smaller fragments without spin. Its barriers differed from our DFT code's by a mean 0.004 eV (0.6% of their mean size), and by at most 0.03."], "outcome": "The top is a saddle that was converged on DFT's forces, with a negative curvature along its mode. DFT relaxations from its two sides gave the structures before and after it. Those could stop at 0.05 eV/Å, so either may be a shelf and no true minimum.", "top_above_the_reactants_eV": {"rev-vdW-DF2": 0.58, "r²SCAN+rVV10": 0.6, "optB88-vdW": 0.53, "RPBE": 0.48, "range": "0.12 eV, 22% of their mean size (0.07 eV without RPBE)"}, "reaction_energy_eV": {"rev-vdW-DF2": -0.33, "r²SCAN+rVV10": -0.42, "optB88-vdW": -0.38, "RPBE": -0.45, "range": "0.12 eV, 30% of their mean size (0.09 eV without RPBE)", "signs": "agree"}, "rates": {"about": "By transition-state theory, at kT/h over the highest in free energy of the top and the two sides, with no tunnelling, diffusion or count of equivalent paths. Where two fragments meet, a constant is per site, and is to be multiplied by both coverages. The adsorbate's atoms vibrate harmonically on a rigid slab, with imaginary modes and those under 50 cm⁻¹ raised to that, which understates the entropy of what is loosely bound.", "°C": [200, 300, 400], "forward": {"rev-vdW-DF2_zero_point_change_to_the_top_eV": -0.08, "rev-vdW-DF2_prefactor_over_the_top_at_300_°C_per_s": "4.2e+13", "log10_rate_constant_per_s": {"rev-vdW-DF2": [8.2, 9.3, 10.0], "r²SCAN+rVV10": [8.0, 9.1, 9.8], "optB88-vdW": [8.7, 9.7, 10.3], "RPBE": [9.3, 10.1, 10.7], "range": [1.3, 1.0, 0.9], "range_without_RPBE": [0.7, 0.6, 0.5]}}, "backward": {"rev-vdW-DF2_zero_point_change_to_the_top_eV": -0.03, "rev-vdW-DF2_prefactor_over_the_top_at_300_°C_per_s": "1.7e+13", "log10_rate_constant_per_s": {"rev-vdW-DF2": [3.8, 5.5, 6.7], "r²SCAN+rVV10": [2.7, 4.6, 5.9], "optB88-vdW": [3.8, 5.5, 6.7], "RPBE": [3.6, 5.3, 6.5], "range": [1.1, 0.9, 0.8], "range_without_RPBE": [1.1, 0.9, 0.8]}}}, "in_rev-vdW-DF2": {"apart": {"SiCH3*": "Si to 4 Sc and 1 Si", "CH3*": "C to 2 Sc", "Si*": "Si to 4 Sc and 1 Si"}, "along_the_path": {"before": {"eV_against_the_top_on_the_structures_mesh": -0.54, "parting_C1–Si5_Å": 2.01, "bonded": "C to 1 Sc; Si to 4 Sc and 1 Si"}, "top": {"eV_against_the_top_on_the_structures_mesh": 0.0, "parting_C1–Si5_Å": 2.83, "bonded": "C to 1 Sc; Si to 4 Sc and 1 Si"}, "after": {"eV_against_the_top_on_the_structures_mesh": -0.77, "parting_C1–Si5_Å": 4.33, "bonded": "C to 2 Sc; Si to 4 Sc and 1 Si"}}, "at_the_top": {"bonds_to_the_slab_Å": {"C1–Sc(s)": [2.23], "Si5–Si(s)": [2.28], "Si5–Sc(s)": [2.89, 2.93, 2.94, 3.03]}, "own_bonds_Å": {"C1–H2": 1.09, "C1–H3": 1.11, "C1–H4": 1.11}, "bader_charge_e": -1.14, "bader_charges_e": {"C1": -0.45, "H2": 0.01, "H3": -0.05, "H4": -0.04, "Si5": -0.6}, "work_function_eV": {"clean": 2.93, "with_it": 3.63}, "d_band_centre_of_the_bonded_atoms_when_clean_eV": 1.38, "largest_move_of_a_slab_atom_Å": 0.3, "wavenumbers_cm-1": "197i 67 100 124 156 247 324 360 475 1024 1333 1382 2804 2887 3056", "structure_Å": "C1 0.00 0.00 2.50; H2 -0.59 0.04 3.42; H3 0.62 0.92 2.45; H4 0.67 -0.89 2.56; Si5 -2.65 -0.30 1.56; Sc(s) -0.02 -0.21 0.27; Si(s) -2.60 -0.23 -0.72; Sc(s) -2.83 2.35 0.10; Sc(s) -5.20 -0.22 0.09; Sc(s) -2.41 -2.78 0.11"}}, "run_times": ["a search for a fragment's poses with the learned potential PET-MAD (69 atoms): 175 s on 16 vCPUs (Intel Xeon).", "a search for a step's saddles with the learned potential PET-MAD (69 atoms): 374 s on 16 vCPUs (AMD EPYC).", "rev-vdW-DF2 search for a saddle and its ends in our DFT code, with the learned potential PET-MAD choosing the steps, 2 runs (69 atoms): 367 to 500 s each on 16 vCPUs (AMD EPYC).", "rev-vdW-DF2 relaxation of a slab in our DFT code (64 atoms): 66 s on 16 vCPUs (Intel Xeon).", "rev-vdW-DF2 single point on a slab in our DFT code, with a search for lower electronic states, 3 runs (64 to 69 atoms): 26 to 274 s each on 16 vCPUs (AMD EPYC, Intel Xeon).", "r²SCAN+rVV10 single point on a slab in our DFT code, with a search for lower electronic states, 2 runs (64 to 69 atoms): 99 to 219 s each on 16 vCPUs (AMD EPYC, Intel Xeon).", "optB88-vdW single point on a slab in our DFT code, with a search for lower electronic states, 2 runs (64 to 69 atoms): 34 to 100 s each on 16 vCPUs (AMD EPYC, Intel Xeon).", "RPBE single point on a slab in our DFT code, with a search for lower electronic states, 2 runs (64 to 69 atoms): 48 to 71 s each on 16 vCPUs (Intel Xeon).", "searches for saddles and their ends with a learned potential, and not DFT (69 atoms): 28 s on one shared H100.", "rev-vdW-DF2 force constants of an adsorbate by finite differences in our DFT code (69 atoms): 396 s on 16 vCPUs (AMD EPYC)."]}